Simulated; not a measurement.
{"formula": "Ba2Rh12Si7", "space_group": "P-6", "property": "orbital make-up of the electronic states", "method": {"name": "r²SCAN, with Löwdin's projections of the states", "program": "our DFT code", "known_error": "In our tests on 61 crystals, our DFT code and VASP agreed within 0.05 eV on a centre and 1 point on a share nine times in ten, but another choice of orbitals often changes a share by 10 to 60% of itself, and typically moves a centre by 0.1 eV, or by 0.3 for an early metal's d and 0.7 for a metal's p."}, "notes": ["Our DFT code projects the states on free atoms' orbitals, made orthogonal by Löwdin's method, and our own script averages over energy, so counts and shares are approximate.", "A shell's centre is the mean energy of the middle 80% of its filled states, over all its element's atoms, and its marks are the means around their 10% and 90% points. Its count includes its share of the bonds, so a formally empty shell has one too.", "Energies are from the Fermi level, and states are counted down to −12 eV, or −17 for Ba 5p and Si 3p. A shell may have gaps between its marks, so its centre is a mean and needn't be a level. Weight in a distant band can pull a mark far out, and the centre too.", "Densities of states are of both spins, and are converged to about 5%, except beside narrow peaks and in dips. Those at the Fermi level are averaged over about 0.1 eV, so beside a steep edge they take in its tail.", "The rest of the states lies in shells that aren't named, such as most elements' outer s, or in no orbital, as between the atoms. Most metals' empty p shells aren't projected on, so their neighbours' counts and shares take in part of that weight.", "The empty d shell of Ba is projected on for the shares, and not for the counts.", "The d shell of Ba is wide enough to take in part of the neighbours' states, so its weight at the Fermi level can be too high.", "These states are calculated without spin–orbit coupling, which would split Ba 5p."], "structure": {"cell": {"a": 9.86, "c": 3.878}, "sites": [["Ba", "1a", 0, 0, 0], ["Ba", "1d", "1/3", "2/3", 0.5], ["Rh", "3j", 0.1055, 0.3984, 0], ["Rh", "3j", 0.3968, 0.2079, 0], ["Rh", "3k", 0.05, 0.7687, 0.5], ["Rh", "3k", 0.5468, 0.1085, 0.5], ["Si", "1e", "2/3", "1/3", 0], ["Si", "3j", 0.0539, 0.6222, 0], ["Si", "3k", 0.2824, 0.0379, 0.5]], "relaxed_in": "r²SCAN", "starting_structure": "a calculated one from the Alexandria database"}, "values": {"filled_shells": {"Ba 5p": {"electrons_per_atom": 5.9, "centre_eV": -12.79, "lower_mark_eV": -13.2, "upper_mark_eV": -9.5}, "Rh 4d": {"electrons_per_atom": 8.4, "centre_eV": -2.76, "lower_mark_eV": -5.1, "upper_mark_eV": -0.9}, "Si 3p": {"electrons_per_atom": 2.7, "centre_eV": -4.02, "lower_mark_eV": -6.1, "upper_mark_eV": -1.2}}, "states_at_the_fermi_level_per_eV_per_atom": 0.51, "mean_states_per_eV_per_atom_in_ranges_from_the_fermi_level": {"−1.5 to 0 eV": 0.85, "−0.3 to 0 eV": 0.48, "0 to 0.3 eV": 0.4, "0 to 1.5 eV": 0.43}, "shares_at_the_fermi_level_percent": {"Rh 4d": 70, "Si 3p": 17, "Ba 5d": 5, "the rest": 9}, "states_at_the_fermi_level_per_eV_per_atom_of_its_element": {"Ba 5d": 0.24, "Rh 4d": 0.62, "Si 3p": 0.26}}, "ground_state": {"method": "r²SCAN", "program": "our DFT code", "energy_above_hull_meV_per_atom": 38, "magnetic_order": "none"}, "notes_on_the_results": {"notes": ["Within 1.5 eV of the Fermi level the density of states, per eV and atom and averaged over about 0.1 eV, is highest (1.47) at the lower end of that range. Within 1.5 eV of the Fermi level it is lowest (0.25) at the upper end of that range."]}, "run_times": {"this_property": ["Our DFT code, r²SCAN single point with density of states, 2 runs (21 atoms, 144 k-points, 1,088-point k-mesh for the density of states): 74 s to 2.3 min each on 16 vCPUs.", "Of these, the runs added for the analysis of the shells (methods run: r²SCAN) used 20 vCPU-minutes.", "Of these, the runs added for the analysis of the Fermi level (methods run: r²SCAN) used 36 vCPU-minutes.", "A calculation may also rest on runs that weren't added for it."]}}